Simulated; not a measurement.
{"formula": "MnAlF5", "space_group": "C2/c", "property": "orbital make-up of the electronic states", "method": {"name": "r²SCAN+U (U = 1.7 eV on Mn), with Löwdin's projections of the states", "program": "our DFT code", "known_error": "In our tests on eleven compounds of Cr to Ni, VASP's U, which acts on other orbitals than our DFT code's, gave the d states 1 to 9 points more of the valence edge, in one made the lowest empty state another band's, and moved the d states' centre up by up to 0.4 eV and the anion's p down by up to 0.6 in the five where those were compared, while another choice of orbitals often changes a share by 10 to 60% of itself."}, "notes": ["Our DFT code projects the states on free atoms' orbitals, made orthogonal by Löwdin's method, and our own script averages over energy, so counts and shares are approximate.", "A shell's centre is the mean energy of the middle 80% of its filled states, over all its element's atoms, and its marks are the means around their 10% and 90% points. Its count includes its share of the bonds, so a formally empty shell has one too.", "What a shell has below the lowest energy that is counted, as in the 2s bands of N, O and F, is left out, so its count can be short.", "Energies are from the valence-band top, and states are counted down to −12 eV. A shell may have gaps between its marks, so its centre is a mean and needn't be a level. Weight in a distant band can pull a mark far out, and the centre too.", "The U lowers the filled states of the shell that it acts on and raises the empty ones, so these figures depend on its size.", "The shares of the highest filled and the lowest empty state are means over any states that are degenerate with them. Those within 0.3 eV can differ, since a flatter band nearby can outweigh that state.", "The remaining notes are on the crystal's structure and ground state.", "In our tests on five chlorides and bromides, the gap in r²SCAN with a U was up to 1.5 eV too narrow. We have tested no fluoride, whose gap may be several eV too narrow.", "r²SCAN+U can choose the wrong magnetic order, or give one to a crystal that really has none."], "caution": "Some of these results are doubtful; see the notes after them.", "values": {"filled_shells": {"Mn 3d": {"electrons_per_atom": 5.1, "centre_eV": -1.6, "lower_mark_eV": -4.8, "upper_mark_eV": -0.2}, "Al 3p": {"electrons_per_atom": 0.5, "centre_eV": -5.79, "lower_mark_eV": -7.4, "upper_mark_eV": -3.7}, "F 2p": {"electrons_per_atom": 5.7, "centre_eV": -4.36, "lower_mark_eV": -6.5, "upper_mark_eV": -2.7}}, "shares_within_0.3_eV_of_the_valence_band_top_percent": {"Mn 3d": 73, "F 2p": 23, "the rest": 4}, "shares_within_0.3_eV_of_the_conduction_band_bottom_percent": {"Mn 3d": 7, "Al 3p": 3, "F 2p": 2, "the rest": 88}, "shares_of_the_highest_filled_state_percent": {"Mn 3d": 72, "F 2p": 25, "the rest": 3}, "shares_of_the_lowest_empty_state_percent": {"Mn 3d": 5, "F 2p": 1, "the rest": 95}}, "structure": {"cell": {"a": 8.4, "b": 6.174, "c": 7.171, "beta": 115.35}, "sites": [["Mn", "4e", 0, 0.4671, 0.25], ["Al", "4a", 0, 0, 0], ["F", "4e", 0, 0.0544, 0.25], ["F", "8f", 0.015, 0.2905, 0.9776], ["F", "8f", 0.2327, 0.0234, 0.6198]], "relaxed_in": "r²SCAN+U (U = 1.7 eV on Mn)", "starting_structure": "a calculated one from the Open Quantum Materials Database"}, "ground_state": {"method": "r²SCAN+U", "program": "our DFT code", "energy_above_hull_meV_per_atom": 13, "magnetic_order": "antiferromagnetic"}, "notes_on_the_results": {"notes": ["The rest of the states lies in shells that aren't named, such as most elements' outer s, or in no orbital, as between the atoms. At the conduction-band bottom it is so large that the named shells are a poor description. Most metals' empty p shells aren't projected on, so their neighbours' counts and shares take in part of that weight."]}, "run_times": {"this_property": ["Our DFT code, r²SCAN+U single point with density of states (14 atoms, 144 k-points, 1,296-point k-mesh for the density of states, spin-polarised): 91 s on 16 vCPUs (AMD EPYC)."]}}